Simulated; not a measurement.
{"formula": "SnS", "space_group": "Cmc2_1", "property": "effective masses", "method": {"name": "r²SCAN+rVV10 without spin–orbit coupling or phonons, as the bare bands' conductivity masses, averaged over each edge's carriers at 300 K", "program": "The DFT code and BoltzTraP2 26.3.1", "known_error": "In our tests against HSE06 with spin–orbit coupling, r²SCAN's mean masses were 8% off for the electrons of 12 semiconductors and 13% off for the holes of nine, which were mostly too light."}, "notes": ["The layers lie in the ac plane.", "A carrier's mass is the harmonic mean over directions.", "The distance to the next band is the least at one k-point, among the states within 0.1 eV of the edge.", "Spin–orbit coupling on its heavy atoms can change the masses markedly.", "Coordinates of k are in the reciprocal axes of the conventional cell.", "The remaining notes are on the crystal's structure and ground state.", "A real form can lie above another if it is made at high pressure or temperature. DFT can also misrank two forms, as r²SCAN puts rutile above anatase, and hcp Co above bcc."], "caution": "The crystal's structure or ground state is in some doubt; see the notes after the results.", "values": {"electron_mass_mₑ": 0.27, "electron_masses_by_direction_mₑ": {"along b": 0.12, "along c": 0.64, "along a": 0.9}, "electron_mass_within_layers_mₑ": 0.75, "electron_density_of_states_mass_mₑ": 0.4, "effective_density_of_conduction_states_at_300_K_per_cm3": 6.4e+18, "conduction_bottom_at": "zone-boundary point k = (0, 1, 0)", "distance_to_the_next_conduction_band_eV": 1.85, "hole_mass_mₑ": 0.33, "hole_masses_by_direction_mₑ": {"along c": 0.16, "along a": 0.63, "along b": 0.67}, "hole_mass_within_layers_mₑ": 0.26, "hole_density_of_states_mass_mₑ": 0.65, "effective_density_of_valence_states_at_300_K_per_cm3": 1.3e+19, "valence_top_at": "near k = (0, 1, 0.3)", "distance_to_the_next_valence_band_eV": 0.61}, "measured": ["Measured on SnS (orthorhombic, Pnma): electron mass 0.45 m_e (density-of-states).", "Measured on SnS (Pnma): electron mass 0.45 m_e (density-of-states, approximate).", "Measured on SnS (orthorhombic, Pnma): hole mass 0.95 m_e (density-of-states).", "Measured on SnS (orthorhombic, Pnma): hole mass 0.2 m_e (single crystal, in the basal plane, infrared free-carrier reflection)."], "structure": {"cell": {"a": 3.977, "b": 11.472, "c": 4.328}, "sites": [["Sn", "4a", 0, 0.1212, 0], ["S", "4a", 0, 0.3451, 0.103]], "relaxed_in": "r²SCAN+rVV10", "starting_structure": "a calculated one from the Alexandria database"}, "ground_state": {"method": "r²SCAN+rVV10", "program": "dft", "energy_above_hull_meV_per_atom": 7, "magnetic_order": "none"}, "notes_on_the_results": {"notes": ["The remaining notes are on the crystal's structure and ground state.", "The crystal lies 7 meV per atom above another structure of this formula, a measured one (COD 8104281) in space group Pnma.", "At its size, the gap in r²SCAN+rVV10 is typically 20 to 40% too narrow, by our tests, and can be under half the real one."]}, "run_times": {"this_property": ["r²SCAN+rVV10 single point with band energies, 5 runs (4 atoms, 120 k-points): from 7 s (bands at 102 k-points) to 19 s (bands at 295 k-points) on 4 vCPUs (AMD EPYC), summing to 72 s.", "BoltzTraP2, band interpolation and Boltzmann transport (4 atoms, 3 bands, 612 irreducible k-points): 10 s on 4 vCPUs (AMD EPYC).", "Together these used 5.5 vCPU-minutes."]}}